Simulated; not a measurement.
{"material": "Hf0.5Zr0.5O2 with Si on 6.25% of the cation sites, as a (111) film at -1% biaxial strain", "series": ["Hf0.5Zr0.5O2 with 2 Si on cation sites, in a cell of 32 formula units, as a (111) film: the strain changes", "Fluorite oxides with 2 Si on cation sites, in a cell of 32 formula units, as a (111) film at -1% strain: the host changes", "Hf0.5Zr0.5O2 with 2 X on cation sites, in a cell of 32 formula units, as a (111) film at -1% strain: the element X changes"], "method": "Plane-wave PAW DFT in our DFT code, with static nuclei, in a neutral periodic cell of 32 formula units, Hf15Zr15Si2O64. Structures were searched with the learned potential PET-MAD, which also proposed the steps, and relaxed on r²SCAN+rVV10's forces at the k-point (¼, ¼, ¼). Values in r²SCAN, PBEsol and LDA are each relaxed again in that functional, on its own lattice, and HSE06's are single points on the r²SCAN+rVV10 structures. Energies, gaps and charges are taken on four k-points that include Γ, after a search for lower electronic states, which also tries spin in the main method, and in the others if the gap is narrow. A gap is between the last filled and the first empty level there, a defect's included. The smooth cutoff is centred at 570 eV, or 510 eV in HSE06. The film is a bulk cell with no surfaces, whose plane is held at this strain from the same composition's stress-free polar phase (positive is tensile). It can stretch and shear out of that plane. The polar phase's long axis is a, its polar and spacer layers alternate along b, and its polar axis is c. Space groups are those of the pure oxides. The starting state was tested for a plateau by relaxing its atoms further, towards 0.001 eV/Å, and then its cell if they moved, and any fall of over 0.5 meV per formula unit was kept. The reversed states and any minimum on a route weren't tested so. The cations are in one fixed quasi-random arrangement. Coordinations are Hoppe's effective ones, with their weighted bond lengths. The dopants' and vacancies' sites aren't searched again in the reversed state, so it can differ in energy. Uniform reversal is a climbing elastic band on which the rows of anions along c are held in step, as is the ions' net shift along a and b. The atoms are otherwise free. A barrier is its top over the starting state. That top wasn't tested for a second unstable direction, so a lower way may lie beside it. The polarisation is half the charge that a reversal moves along c, by Berry phases. Those phases, and the images' and the reversed state's energies, are at (¼, ¼, ¼). The steepest slope is the field along c at which the band's own path would run downhill throughout. Nothing is relaxed in a field, so it only estimates the intrinsic coercive field. Real films switch by nuclei and moving walls, at lower fields. The free path holds no atoms, and its barrier depends on the cell's size. It was searched with PET-MAD, on which its way between the saddles rests. The other methods have only the saddle that is highest in the main one.", "known_errors": ["The checks against measurements give mean differences, for r²SCAN+rVV10 unless another method is named. Our marks were set beforehand. A value's is in brackets, and changes between compositions or stresses have to be within 50% of their size, with 80% going the right way.", "The polarisation by the tetragonal route, against spontaneous ones inferred from Y-doped HfO2 films: 12% off on 3 values (mark 20%). This met our marks.", "That polarisation, against √3 times the remanent one of (111) HfO2 films with Ce, Y or Zr: 2.1 times as large on 5 values (mark 20%); the changes are 46% off; 2 of 2 go the right way. This missed our marks. A remanent value counts only the part of a film that is polar and switches.", "The steepest slope of a uniform reversal's energy against its polarisation, on the route where it's least, against the coercive fields along c of (111) HfO2 films with Ce, Y or Zr: 7.7 times as large on 5 values (mark 50%). This missed our marks. Films switch by nuclei and moving walls.", "Barriers have no measured values. Other dopants weren't checked, nor the effects of vacancies or strain.", "VASP's r²SCAN+rVV10 differs by 4% on 22 barriers (of 74 meV per formula unit on average).", "In undoped crystals, on 24 barriers (of 106 meV per formula unit on average), the differences from the RPA are 5% for r²SCAN+rVV10, 7% for r²SCAN, 5% for PBEsol, 9% for LDA and 12% for HSE06.", "The free path is searched twice, the second time harder, and the lower sound one is kept. ", "Our DFT code warns that the Berry phases' mesh is coarse, but 2×2×4 k-points changed 15 polarisations by 0.3% at most.", "Another quasi-random arrangement of the dopants changed 48 uniform barriers by 11% on average, and 37 meV per formula unit at most."], "doubts": ["Some of these results are doubtful; see the notes after them."], "starting_state": {"r²SCAN+rVV10": {"a_b_c_A": [5.28, 4.99, 5.019], "angles_deg": [89.5, 89.3, 89.4], "volume_per_cation_site_A3": 33.05, "by_element": {"Si": {"coordination": 5.3, "bond_A": 1.794}, "Hf": {"coordination": 6.3, "bond_A": 2.107, "bader_charge_e": 2.73}, "Zr": {"coordination": 6.5, "bond_A": 2.129, "bader_charge_e": 2.69}, "O": {"coordination": 3.1, "bond_A": 2.081, "bader_charge_e": -1.37}}, "mean_anion_shifts_from_fluorite_A": {"tetragonal_along_a": 0.394, "polar_along_c": 0.223, "antipolar_along_c": 0.265}, "mean_stress_in_the_plane_GPa": -3.0}, "gap_eV": {"r²SCAN+rVV10": 4.58, "HSE06": 5.73}}, "uniform_reversal": {"by the tetragonal structure": {"motion": "The threefold oxygens go back through their fluorite sites, and the same layers end polar.", "barrier_meV_per_formula_unit": {"r²SCAN+rVV10": 19.6, "r²SCAN": 17.3, "PBEsol": 22.7, "LDA": 25.6, "HSE06": 15.1}, "polarisation_uC_per_cm2": {"r²SCAN+rVV10": 41.7, "r²SCAN": 38.7, "PBEsol": 43.2, "LDA": 46.9}, "steepest_slope_as_a_field_there_and_back_MV_per_cm": {"r²SCAN+rVV10": [11.7, 9.8], "r²SCAN": [11.2, 9.1], "PBEsol": [10.4, 8.5], "LDA": [13.2, 9.7]}, "reversed_state's_energy_meV_per_formula_unit": {"r²SCAN+rVV10": 11.4, "r²SCAN": 10.7, "PBEsol": 10.9, "LDA": 11.4}, "r²SCAN+rVV10": {"tetragonal_minimum": "a distorted one, in which only 47% of the Hf and Zr that could have eight bonds keep them", "note": "A structure on the way lies below both polar states, so they're only metastable against it.", "polarisation_normal_to_the_film_uC_per_cm2": 24.7, "anions'_mean_travel_against_the_cations_A": 0.446, "effective_charge_of_an_anion_over_that_travel_e": -1.93, "images": {"charge_switched_uC_per_cm2": [0.0, 6.0, 11.4, 17.1, 24.3, 32.1, 39.3, 46.9, 55.6, 64.1, 73.0, 77.9, 83.5], "energy_meV_per_formula_unit": [0.0, 5.2, 8.6, 3.2, -9.4, -25.0, -32.8, -26.7, -10.6, 9.3, 19.9, 15.6, 11.4], "largest_force_left_eV_per_A": 0.05}}, "top": {"r²SCAN+rVV10": {"a_b_c_A": [5.28, 5.023, 5.036], "angles_deg": [88.9, 89.1, 89.0], "volume_per_cation_site_A3": 33.37, "by_element": {"Si": {"coordination": 4.2, "bond_A": 1.721}, "Hf": {"coordination": 6.2, "bond_A": 2.108, "bader_charge_e": 2.73}, "Zr": {"coordination": 6.2, "bond_A": 2.12, "bader_charge_e": 2.69}, "O": {"coordination": 2.9, "bond_A": 2.066, "bader_charge_e": -1.37}}, "mean_anion_shifts_from_fluorite_A": {"tetragonal_along_a": 0.377, "polar_along_c": -0.166, "antipolar_along_c": -0.171}, "mean_stress_in_the_plane_GPa": -1.8}, "gap_eV": {"r²SCAN+rVV10": 4.43, "HSE06": 5.59}}}, "with the layers changing roles": {"motion": "The spacer layers turn polar as the polar ones turn into spacers. Halfway is the Pbcn structure, or the tetragonal one where the antipolar shift vanishes.", "barrier_meV_per_formula_unit": {"r²SCAN+rVV10": 37.2, "HSE06": 26.4}, "HSE06_along_the_band": {"about": "The r²SCAN+rVV10 top is image 7, where the start is 0. HSE06 was run on each inner image whose r²SCAN+rVV10 energy over the start is positive and exceeds 80% of HSE06's at that top, and its highest counts as its top. Its own path wasn't relaxed.", "energy_by_image_meV_per_formula_unit": {"6": 26.4, "7": 21.5, "8": 21.0, "9": 17.7, "10": 10.2}}, "another_way": "In r²SCAN+rVV10 this band keeps an antipolar shift halfway, as the Pbcn structure does. A second band to the same state, begun by the tetragonal structure, has a barrier of 23.6 meV per formula unit. So this route's other values aren't for the lowest way to that state.", "polarisation_uC_per_cm2": {"r²SCAN+rVV10": 41.7, "r²SCAN": 38.5, "PBEsol": 43.1, "LDA": 45.9}, "reversed_state's_energy_meV_per_formula_unit": {"r²SCAN+rVV10": -0.7, "r²SCAN": -3.7, "PBEsol": 2.0, "LDA": -0.4}, "no_field": "In r²SCAN+rVV10, r²SCAN, PBEsol and LDA the band takes another way, or is too irregular for one.", "antipolar_shift_near_halfway_A": {"r²SCAN+rVV10": 0.2, "r²SCAN": 0.25, "PBEsol": 0.2, "LDA": 0.01}, "r²SCAN+rVV10": {"polarisation_normal_to_the_film_uC_per_cm2": 24.7, "anions'_mean_travel_against_the_cations_A": 0.445, "effective_charge_of_an_anion_over_that_travel_e": -1.94, "images": {"charge_switched_uC_per_cm2": [0.0, 6.8, 13.5, 26.3, 43.8, 39.4, 40.2, 42.2, 50.3, 58.8, 68.0, 76.5, 83.5], "energy_meV_per_formula_unit": [0.0, 6.9, 15.4, 10.7, 0.1, 13.3, 33.1, 37.5, 36.0, 29.6, 18.2, 4.8, -0.7], "largest_force_left_eV_per_A": 0.06}}, "top": {"r²SCAN+rVV10": {"a_b_c_A": [5.394, 4.981, 5.074], "angles_deg": [89.0, 87.4, 88.2], "volume_per_cation_site_A3": 34.03, "by_element": {"Si": {"coordination": 4.8, "bond_A": 1.764}, "Hf": {"coordination": 5.7, "bond_A": 2.084, "bader_charge_e": 2.73}, "Zr": {"coordination": 5.9, "bond_A": 2.109, "bader_charge_e": 2.69}, "O": {"coordination": 2.8, "bond_A": 2.058, "bader_charge_e": -1.37}}, "mean_anion_shifts_from_fluorite_A": {"tetragonal_along_a": 0.415, "polar_along_c": -0.003, "antipolar_along_c": 0.203}, "mean_stress_in_the_plane_GPa": -0.8}, "gap_eV": {"r²SCAN+rVV10": 4.97, "HSE06": 6.12}}}, "across the cation planes": {"motion": "The threefold oxygens go on through a plane of cations, by the Pbcm structure. That moves charge the opposite way to the other two routes.", "barrier_meV_per_formula_unit": {"r²SCAN+rVV10": 172.4, "r²SCAN": 188.3, "PBEsol": 167.9, "LDA": 157.7, "HSE06": 201.3}, "polarisation_uC_per_cm2": {"r²SCAN+rVV10": 79.8, "r²SCAN": 82.6, "PBEsol": 79.0, "LDA": 78.2}, "steepest_slope_as_a_field_there_and_back_MV_per_cm": {"r²SCAN+rVV10": [20.1, 22.2], "r²SCAN": [20.3, 21.1], "PBEsol": [19.8, 21.7], "LDA": [19.0, 22.3]}, "reversed_state's_energy_meV_per_formula_unit": {"r²SCAN+rVV10": -4.4, "r²SCAN": -3.7, "PBEsol": -3.1, "LDA": -3.9}, "r²SCAN+rVV10": {"polarisation_normal_to_the_film_uC_per_cm2": 47.3, "anions'_mean_travel_against_the_cations_A": 0.808, "effective_charge_of_an_anion_over_that_travel_e": -2.04, "images": {"charge_switched_uC_per_cm2": [0.0, 9.8, 30.3, 51.5, 79.4, 103.3, 118.7, 132.2, 143.8, 150.2, 159.6], "energy_meV_per_formula_unit": [0.0, 10.8, 84.7, 140.2, 172.5, 153.8, 130.5, 69.8, 24.2, 6.3, -4.4], "largest_force_left_eV_per_A": 0.05}}, "top": {"r²SCAN+rVV10": {"a_b_c_A": [5.279, 4.959, 4.991], "angles_deg": [90.2, 89.6, 89.7], "volume_per_cation_site_A3": 32.67, "by_element": {"Si": {"coordination": 4.3, "bond_A": 1.727, "bader_charge_e": 3.27}, "Hf": {"coordination": 6.2, "bond_A": 2.114, "bader_charge_e": 2.71}, "Zr": {"coordination": 6.3, "bond_A": 2.135, "bader_charge_e": 2.68}, "O": {"coordination": 2.9, "bond_A": 2.066, "bader_charge_e": -1.37}}, "mean_anion_shifts_from_fluorite_A": {"tetragonal_along_a": 0.379, "polar_along_c": 0.624, "antipolar_along_c": 0.614}, "mean_stress_in_the_plane_GPa": 1.4}, "gap_eV": {"r²SCAN+rVV10": 4.4, "HSE06": 5.49}}}}, "easiest_uniform_route": {"r²SCAN+rVV10": "by the tetragonal structure", "PBEsol": "by the tetragonal structure", "note": "r²SCAN+rVV10 counts the second band with the layers changing roles. The other methods have only the first bands."}, "lowest_free_path_found": {"search": "PET-MAD relaxed 22 paths, towards 3 reversed states. The one that was kept, by its r²SCAN+rVV10 top, began as the route with the layers changing roles, taken as a moving front. It has 2 high summits in PET-MAD, of which r²SCAN+rVV10 refined 1. No path began from the second, lower band with the layers changing roles, which might have led to a lower one.", "barrier_meV_per_formula_unit": {"r²SCAN+rVV10": 3.6, "r²SCAN": 0.4, "PBEsol": 1.2, "LDA": 1.3}, "PET-MAD": {"deepest_well_on_the_way_under_both_polar_states_meV_per_formula_unit": 33}, "r²SCAN+rVV10": {"barrier_eV_per_cell": 0.12, "barrier_over_the_lowest_uniform_one": 0.18, "rows_of_oxygen_at_the_top": {"under a fifth of the way": 0, "on their way": 1, "over four fifths of the way": 15}}, "top": {"r²SCAN+rVV10": {"a_b_c_A": [5.279, 5.008, 5.036], "angles_deg": [89.1, 89.1, 89.2], "volume_per_cation_site_A3": 33.27, "by_element": {"Si": {"coordination": 4.4, "bond_A": 1.716}, "Hf": {"coordination": 6.4, "bond_A": 2.111, "bader_charge_e": 2.73}, "Zr": {"coordination": 6.3, "bond_A": 2.126, "bader_charge_e": 2.69}, "O": {"coordination": 3.0, "bond_A": 2.073, "bader_charge_e": -1.37}}, "mean_anion_shifts_from_fluorite_A": {"tetragonal_along_a": 0.384, "polar_along_c": -0.198, "antipolar_along_c": 0.224}, "mean_stress_in_the_plane_GPa": -2.9}, "gap_eV": {"r²SCAN+rVV10": 4.49, "HSE06": 5.64}}}, "changes": {"from": "Hf0.5Zr0.5O2 with Si on 6.25% of the cation sites, as a (111) film at 0% biaxial strain", "the barrier to uniform reversal by the tetragonal structure, in meV per formula unit": {"r²SCAN+rVV10": -2.3, "r²SCAN": -3.0, "PBEsol": -3.9, "LDA": -1.7, "HSE06": -5.3, "methods_agree_on_the_sign": "too close to tell"}, "the barrier to uniform reversal with the layers changing roles, in meV per formula unit": {"r²SCAN+rVV10": -6.8, "HSE06": 5.1, "methods_agree_on_the_sign": "no among these, but there is no value in r²SCAN and LDA", "note": "The other case's record lists a doubt on this."}, "the barrier to uniform reversal across the cation planes, in meV per formula unit": {"r²SCAN+rVV10": -13.6, "r²SCAN": -10.7, "PBEsol": -17.3, "LDA": -18.6, "HSE06": -11.7, "methods_agree_on_the_sign": "yes"}, "the barrier on the lowest free path found, in meV per formula unit": {"r²SCAN+rVV10": -0.6, "r²SCAN": -6.0, "PBEsol": -0.2, "methods_agree_on_the_sign": "too close to tell among these, but there is no value in LDA", "note": "In the other case the free path's top may not be its true saddle. Its record lists a further doubt on this."}, "the polarisation that reverses by the tetragonal structure, in μC/cm²": {"r²SCAN+rVV10": -2.5, "r²SCAN": -3.2, "PBEsol": -2.3, "LDA": -1.2, "methods_agree_on_the_sign": "yes"}, "the polarisation that reverses across the cation planes, in μC/cm²": {"r²SCAN+rVV10": -1.2, "r²SCAN": -0.3, "PBEsol": -1.0, "LDA": -1.1, "methods_agree_on_the_sign": "too close to tell"}}, "r²SCAN+rVV10_structure_at_the_top_by_the_tetragonal_structure": {"cell_A": [[10.56, 0.1, 0.087], [0.078, 10.045, 0.087], [0.078, 0.1, 10.07]], "fractional_positions": {"Si": "0.9848 0.9814 0.0242; 0.2579 0.5055 0.2783", "Hf": "0.9894 0.0108 0.5261; 0.0118 0.2297 0.7880; 0.9841 0.5001 0.5228; 0.0076 0.7467 0.2762; 0.2369 0.2539 0.5261; 0.2311 0.7427 0.5236; 0.5203 0.2435 0.2800; 0.5002 0.2492 0.7748; 0.4915 0.5171 0.0284; 0.4813 0.5016 0.5196; 0.5201 0.7482 0.2725; 0.7598 0.0134 0.7785; 0.7297 0.2527 0.0142; 0.7371 0.2411 0.5266; 0.7426 0.7504 0.0211", "Zr": "0.0116 0.2406 0.2607; 0.9789 0.4954 0.0179; 0.0135 0.7439 0.7809; 0.2667 0.0090 0.2795; 0.2563 0.0013 0.7838; 0.2555 0.2644 0.0370; 0.2561 0.5042 0.7840; 0.2442 0.7447 0.0357; 0.4896 0.0077 0.0228; 0.4818 0.0081 0.5299; 0.5059 0.7444 0.7674; 0.7689 0.0025 0.2716; 0.7630 0.5025 0.2761; 0.7583 0.5105 0.7682; 0.7439 0.7505 0.5282", "O": "0.1701 0.1429 0.1694; 0.1070 0.1305 0.4094; 0.1390 0.1155 0.6609; 0.0854 0.0829 0.9255; 0.0843 0.3594 0.1096; 0.1790 0.3909 0.3659; 0.0744 0.3493 0.6166; 0.1646 0.3405 0.8654; 0.1646 0.6180 0.1909; 0.0820 0.6447 0.4291; 0.1403 0.6148 0.6642; 0.1093 0.6092 0.9197; 0.0757 0.8656 0.1034; 0.1682 0.8604 0.3614; 0.0768 0.8561 0.6178; 0.1782 0.8354 0.8585; 0.4085 0.1478 0.1487; 0.3576 0.1348 0.4044; 0.3850 0.1423 0.6531; 0.3482 0.1353 0.9044; 0.3242 0.4284 0.1439; 0.4241 0.3794 0.3783; 0.3273 0.3972 0.6265; 0.4074 0.3871 0.8917; 0.4082 0.6638 0.1372; 0.3301 0.6078 0.3864; 0.3869 0.6416 0.6393; 0.3570 0.6346 0.8988; 0.3260 0.9104 0.1103; 0.4206 0.8859 0.3712; 0.3226 0.8997 0.6152; 0.4236 0.8987 0.8640; 0.6580 0.1164 0.1429; 0.6106 0.1036 0.3976; 0.6369 0.1110 0.6493; 0.6012 0.1204 0.8945; 0.5774 0.3601 0.1193; 0.6766 0.3459 0.3642; 0.5737 0.3516 0.6151; 0.6573 0.3629 0.8627; 0.6513 0.6122 0.1383; 0.5977 0.6032 0.3883; 0.6383 0.6132 0.6395; 0.6054 0.6169 0.8914; 0.5882 0.8615 0.1183; 0.6775 0.8468 0.3599; 0.5788 0.8536 0.6115; 0.6713 0.8589 0.8654; 0.9293 0.0985 0.1358; 0.8583 0.1413 0.3906; 0.8899 0.1426 0.6472; 0.8474 0.1497 0.8916; 0.8346 0.3751 0.1206; 0.9294 0.4013 0.3573; 0.8177 0.4037 0.6018; 0.9144 0.3971 0.8552; 0.9011 0.6281 0.1496; 0.8479 0.6365 0.3961; 0.8918 0.6391 0.6500; 0.8564 0.6394 0.8967; 0.8406 0.8847 0.1188; 0.9214 0.8969 0.3753; 0.8299 0.9016 0.6242; 0.9240 0.9044 0.8875"}}, "notes_on_the_results": {"doubts": ["In r²SCAN+rVV10 the band by the tetragonal structure passes through a structure 33 meV per formula unit below both polar states. The barrier that is given counts from the start, and the climb out of that structure is larger.", "In r²SCAN the band with the layers changing roles settled on another way than in r²SCAN+rVV10, so its top (25.2 meV per formula unit) isn't counted as this route's barrier.", "In LDA the band with the layers changing roles settled on another way than in r²SCAN+rVV10, so its top (22.8 meV per formula unit) isn't counted as this route's barrier.", "In PET-MAD the free path passes through a structure 33 meV per formula unit below both polar states. The barrier that is given counts from the start, and the climb out of that structure is larger.", "The structure found as the free path's top lies no higher than an end of its path in HSE06 (-0.2 meV per formula unit), so it's no top there, and isn't given as a barrier."]}, "run_times": ["tighter r²SCAN+rVV10 relaxations of the phases in our DFT code, 6 runs (96 atoms): 78 to 169 s each on 8 vCPUs (Intel Xeon).", "one route's r²SCAN+rVV10 relaxations and elastic bands in our DFT code, with starts and steps from PET-MAD, 5 runs (96 atoms): 773 to 3,145 s each on 8 vCPUs (Intel Xeon).", "a search for paths with PET-MAD, and its r²SCAN+rVV10 saddles in our DFT code, 4 runs (96 atoms): 562 to 1,707 s each on 16 vCPUs (AMD EPYC, Intel Xeon).", "r²SCAN+rVV10 single points in our DFT code, with a search for lower electronic states and Bader charges (96 atoms): 1,984 s on 8 vCPUs (AMD EPYC).", "the phases, bands and saddle relaxed again in r²SCAN, in our DFT code, with steps from PET-MAD (96 atoms): 2,994 s on 8 vCPUs (AMD EPYC).", "tighter r²SCAN relaxations of the phases in our DFT code (96 atoms): 394 s on 8 vCPUs (AMD EPYC 9755).", "r²SCAN single points in our DFT code, with a search for lower electronic states (96 atoms): 1,044 s on 8 vCPUs (AMD EPYC 9755).", "the phases, bands and saddle relaxed again in PBEsol, in our DFT code, with steps from PET-MAD (96 atoms): 2,322 s on 8 vCPUs (AMD EPYC).", "tighter PBEsol relaxations of the phases in our DFT code (96 atoms): 266 s on 8 vCPUs (AMD EPYC 9755).", "PBEsol single points in our DFT code, with a search for lower electronic states (96 atoms): 271 s on 8 vCPUs (AMD EPYC 9755).", "the phases, bands and saddle relaxed again in LDA, in our DFT code, with steps from PET-MAD (96 atoms): 2,514 s on 8 vCPUs (AMD EPYC).", "tighter LDA relaxations of the phases in our DFT code (96 atoms): 234 s on 8 vCPUs (AMD EPYC 9755).", "LDA single points in our DFT code, with a search for lower electronic states (96 atoms): 219 s on 8 vCPUs (AMD EPYC 9755).", "HSE06 single points in our DFT code, with a search for lower electronic states, 2 runs (96 atoms): 41 to 70 s each on one H100.", "r²SCAN+rVV10 single points in our DFT code, with a search for lower electronic states and Berry phases (96 atoms): 3,588 s on 8 vCPUs (Intel Xeon).", "r²SCAN single points in our DFT code, with a search for lower electronic states and Berry phases (96 atoms): 2,532 s on 8 vCPUs (AMD EPYC 9755).", "PBEsol single points in our DFT code, with a search for lower electronic states and Berry phases (96 atoms): 830 s on 8 vCPUs (AMD EPYC 9755).", "LDA single points in our DFT code, with a search for lower electronic states and Berry phases (96 atoms): 625 s on 8 vCPUs (AMD EPYC 9755).", "r²SCAN+rVV10 single points in our DFT code, with a search for lower electronic states (96 atoms): 122 s on 8 vCPUs (AMD EPYC)."]}